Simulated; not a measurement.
{"formula": "C33H20", "space_group": "I-4", "property": "effective masses", "method": {"name": "r²SCAN+rVV10 without spin–orbit coupling or phonons, as the bare bands' conductivity masses, averaged over each edge's carriers at 300 K", "program": "The DFT code and BoltzTraP2 26.3.1"}, "notes": ["A carrier's mass is the harmonic mean over directions.", "The distance to the next band is the least at one k-point, among the states within 0.1 eV of the edge.", "Values are capped at 50 mₑ. A heavier mass is only rough, and the interpolation's noise can make it far too light.", "Coordinates of k are in the reciprocal axes of the conventional cell.", "The remaining notes are on the crystal's structure and ground state.", "In a crystal of molecules, the gap in r²SCAN+rVV10 was typically 35 to 45% narrower than by G₀W₀ in our tests."], "structure": {"cell": {"a": 12.632, "c": 6.984}, "sites": [["C", "2a", 0, 0, 0], ["C", "8g", 0.0146, 0.2081, 0.3969], ["C", "8g", 0.0315, 0.9067, 0.1306], ["C", "8g", 0.0361, 0.122, 0.2808], ["C", "8g", 0.0775, 0.7318, 0.3681], ["C", "8g", 0.0625, 0.3799, 0.9283], ["C", "8g", 0.0996, 0.6411, 0.481], ["C", "8g", 0.1241, 0.8485, 0.1064], ["C", "8g", 0.1473, 0.7628, 0.2233], ["H", "8g", -0.007, 0.364, 0.8465], ["H", "8g", 0.0688, 0.2292, 0.5112], ["H", "8g", 0.0762, 0.8927, 0.6932], ["H", "8g", 0.1298, 0.1808, 1.0024], ["H", "8g", 0.2202, 0.719, 0.2019]], "relaxed_in": "r²SCAN+rVV10", "starting_structure": "a measured one from the Crystallography Open Database"}, "values": {"electron_mass_mₑ": 5.0, "electron_masses_by_direction_mₑ": {"in the ab plane": 22, "along c": 1.9}, "electron_density_of_states_mass_mₑ": 6.1, "effective_density_of_conduction_states_at_300_K_per_cm3": 3.8e+20, "conduction_bottom_at": "near k = (0.07, 0, 0.53)", "distance_to_the_next_conduction_band_eV": 0.18, "hole_mass_mₑ": 5.1, "hole_masses_by_direction_mₑ": {"in the ab plane": 3.5, "along c": "over 50"}, "hole_density_of_states_mass_mₑ": 15, "effective_density_of_valence_states_at_300_K_per_cm3": 1.5e+21, "valence_top_at": "zone-boundary point k = (1, 0, 0)", "distance_to_the_next_valence_band_eV": 0.0}, "ground_state": {"method": "r²SCAN+rVV10", "program": "dft", "energy_above_hull_meV_per_atom": 337, "magnetic_order": "none"}, "notes_on_the_results": {"notes": ["Holes, whose edge lies at the zone-boundary point k = (1, 0, 0): 3.47 mₑ in the ab plane and 57 along c, with a harmonic mean of 5.05. Their density-of-states mass, with all bands and valleys, is 15.0 mₑ. Two bands meet at the edge, to within 5 meV.", "The remaining notes are on the crystal's structure and ground state.", "Its volume ends 8% smaller than in the measured structure from which it began. The calculation leaves out thermal and zero-point expansion."], "on_the_method": {"known_error": "We have no test on crystals of molecules or on bands as narrow as its electrons' and holes', whose masses depend strongly on the functional, and whose real carriers often hop as small polarons."}}, "run_times": {"this_property": ["r²SCAN+rVV10 single point with band energies, 6 runs (53 atoms, 24 k-points): from 7 s (bands at 2 k-points) to 69 s (bands at 320 k-points) on 16 vCPUs (AMD EPYC), summing to 3.5 min.", "BoltzTraP2, band interpolation and Boltzmann transport (53 atoms, 9 bands, 369 irreducible k-points): 5 s on 4 vCPUs (AMD EPYC).", "Together these used 56 vCPU-minutes."]}}